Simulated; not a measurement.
{"material": "ZrSe₂ on WTeS", "family": "stacked monolayers of transition-metal dichalcogenides", "design": {"first": "WTeS", "second": "ZrSe2"}, "what": "The band offsets of one monolayer on another. The barrier for an electron is the second sheet's conduction edge less the first's, and for a hole the first's valence edge less the second's. Where a sheet's two faces are of different elements, the one named last faces the other sheet. A polar sheet's free structure may be given either way up. No sheet's stability was tested. Structures are Cartesian, in Å.", "method": "Each free sheet is relaxed in r²SCAN+rVV10 within its structure type, after a rough relaxation in PBEsol. Its band edges against the vacuum are HSE06's, with r²SCAN's shift by spin–orbit coupling. A slightly strained common cell, relaxed in r²SCAN+rVV10, adds the dipole that joining makes. It stands for a twisted or incommensurate stack, on which the spacing and binding depend. The sheets' mixing of states and screening of each other are left out, as are excitons, and an alloy is one ordered cell. All is in VASP, without spin polarisation.", "check_against_measurements": {"summary": "Five measured barriers for electrons, all between dichalcogenides of Mo, W or Pt, were missed by 0.07 eV on average, and the difference between two that share a sheet by 0.13 eV, against 0.29 for predicting no change. Three are differences of excitons' energies that neglect their binding, so are probably too small (Baranowski 2017, Catanzaro 2023, Zhao 2024), one is converted from a valence offset (Li 2021, with Goryca 2019's gaps), and the only one from tunnelling spectra was missed by 0.26 eV (Zhang 2025). No polar sheet, no sheet of Zr, Hf or Pd, and no gap or binding energy was checked.", "properties": {"barrier for electrons": {"bar": "missed, with only five measured junctions and four independent changes, where it asks for six of each (their error in a change was 0.13 eV, against 0.29 for predicting none)", "least_change_taken_as_resolved": "0.3 eV"}}, "failed": {"barrier for holes": "an error in a change of 1.12 eV, against a bar of 0.35 and 1.07 for predicting no change, mostly through three doubtful measurements among nine"}}, "caution": "Some of these results are doubtful; see the notes after them.", "first": {"name": "WTeS", "formula": "WTeS", "structure_type": "trigonal prisms, like MoS₂", "edges_against_the_facing_vacuum_eV": {"r2SCAN": {"valence": -5.868, "conduction": -4.512}, "HSE06": {"valence": -6.12, "conduction": -4.383}, "HSE06_with_spin_orbit_shift": {"valence": -6.078, "conduction": -4.428}}, "edges_in_this_cell's_zone": ["0.06 Å⁻¹ from Γ", "K"], "gap_eV": 1.649, "least_direct_gap_eV": 1.746, "vacuum_rise_from_far_to_facing_side_eV": 1.481, "before_relaxing": {"symbols": ["S", "W", "Te"], "cell": [[3.1702, 0.0, 0.0], [-1.5851, 2.745474, 0.0], [0.0, 0.0, 17.635568]], "positions": [[0.0, 1.830316, 7.0], [0.0, 0.0, 8.583144], [0.0, 1.830316, 10.635568]]}, "relaxed": {"symbols": ["S", "W", "Te"], "cell": [[3.349885, 0.0, 0.0], [-1.674943, 2.901086, 0.0], [0.0, 0.0, 17.371237]], "positions": [[-0.0, 1.934057, 7.0], [-0.0, 0.0, 8.476005], [-0.0, 1.934057, 10.371237]]}}, "second": {"name": "ZrSe2", "formula": "ZrSe2", "structure_type": "octahedra, like CdI₂", "edges_against_the_facing_vacuum_eV": {"r2SCAN": {"valence": -5.984, "conduction": -5.126}, "HSE06": {"valence": -6.212, "conduction": -4.981}, "HSE06_with_spin_orbit_shift": {"valence": -6.053, "conduction": -4.978}}, "edges_in_this_cell's_zone": ["Γ", "M"], "gap_eV": 1.075, "least_direct_gap_eV": 1.757, "vacuum_rise_from_far_to_facing_side_eV": -0.0, "before_relaxing": {"symbols": ["Se", "Zr", "Se"], "cell": [[3.8896, 0.0, 0.0], [-1.9448, 3.368492, 0.0], [0.0, 0.0, 17.069465]], "positions": [[0.0, 2.245662, 7.0], [0.0, 0.0, 8.534733], [1.9448, 1.122831, 10.069465]]}, "relaxed": {"symbols": ["Se", "Zr", "Se"], "cell": [[3.796468, 0.0, 0.0], [-1.898234, 3.287837, 0.0], [0.0, 0.0, 17.132523]], "positions": [[-0.0, 2.191892, 7.0], [-0.0, 0.0, 8.566262], [1.898234, 1.095946, 10.132523]]}}, "alignment": "type I, with both carriers lowest in ZrSe₂", "barriers_from_first_into_second_eV": {"electron": -0.514, "hole": -0.06}, "stack": {"principal_strains": [[-0.0092, -0.0092], [0.0095, 0.0095]], "spacing_A": 3.373, "rigid_binding_meV_per_A2": 15.64, "rise_of_second_sheet_by_the_dipole_eV": 0.035, "before_relaxing": {"symbols": ["S", "W", "Te", "S", "W", "Te", "S", "W", "Te", "S", "W", "Te", "Se", "Zr", "Se", "Se", "Zr", "Se", "Se", "Zr", "Se"], "cell": [[6.638013, 0.0, 0.0], [-3.319007, 5.748688, 0.0], [0.0, 0.0, 23.84276]], "positions": [[-0.0, 1.916229, 10.371237], [0.0, 0.0, 8.895232], [-0.0, 1.916229, 7.0], [-1.659504, 4.790573, 10.371237], [-1.659504, 2.874344, 8.895232], [-1.659504, 4.790573, 7.0], [3.319006, 1.916229, 10.371237], [3.319006, 0.0, 8.895232], [3.319006, 1.916229, 7.0], [1.659503, 4.790573, 10.371237], [1.659503, 2.874344, 8.895232], [1.659503, 4.790573, 7.0], [2.522671, 0.169999, 16.84276], [3.629006, 2.086229, 15.276498], [1.416335, 2.086229, 13.710237], [-0.796336, 2.086229, 16.84276], [0.309999, 4.002458, 15.276498], [-1.902672, 4.002458, 13.710237], [2.52267, 4.002458, 16.84276], [0.31, 0.17, 15.276498], [4.735342, 0.17, 13.710237]]}, "relaxed": {"symbols": ["S", "W", "Te", "S", "W", "Te", "S", "W", "Te", "S", "W", "Te", "Se", "Zr", "Se", "Se", "Zr", "Se", "Se", "Zr", "Se"], "cell": [[6.638013, 0.0, 0.0], [-3.319007, 5.748688, 0.0], [0.0, 0.0, 23.87208]], "positions": [[-0.003671, 1.916478, 10.396944], [-0.000892, 0.000681, 8.90882], [-0.000316, 1.916354, 7.000665], [-1.657798, 4.794916, 10.389156], [4.97776, 2.874994, 8.909152], [-1.659343, 4.790998, 7.0], [3.319989, 1.916655, 10.399161], [3.321265, 0.001272, 8.908839], [3.319124, 1.916399, 7.00072], [1.660669, 4.785881, 10.393734], [1.659203, 2.871729, 8.909558], [1.659684, 4.790168, 7.000321], [2.522419, 0.170137, 16.871055], [3.628828, 2.086089, 15.318144], [1.417942, 2.086844, 13.764181], [-0.795029, 2.086188, 16.87208], [0.309389, 4.001526, 15.315581], [-1.903342, 3.997731, 13.77126], [2.521745, 4.003053, 16.871349], [0.309201, 0.169931, 15.314158], [4.735214, 0.17393, 13.766799]]}}, "notes_on_the_results": {"warnings": ["One barrier is too near zero for this method to settle the type of alignment."]}, "run_times": ["r²SCAN+rVV10 relaxation of a free sheet in VASP, on 10×10 k-points (3 atoms): 247 s on 16 vCPUs (Intel Xeon).", "r²SCAN and HSE06 bands of a free sheet in VASP, on 18×18 k-points (3 atoms): 421 s on 16 vCPUs (AMD EPYC).", "r²SCAN bands of a free sheet with spin–orbit coupling in VASP, on 36×36 k-points (3 atoms): 406 s on 16 vCPUs (Intel Xeon).", "r²SCAN+rVV10 relaxation of a free sheet in VASP, on 8×8 k-points (3 atoms): 303 s on 16 vCPUs (Intel Xeon).", "r²SCAN and HSE06 bands of a free sheet in VASP, on 12×12 k-points (3 atoms): 206 s on 16 vCPUs (AMD EPYC).", "r²SCAN bands of a free sheet with spin–orbit coupling in VASP, on 24×24 k-points (3 atoms): 168 s on 16 vCPUs (AMD EPYC).", "r²SCAN+rVV10 search for the stack's spacing in VASP, on 4×4 k-points (21 atoms): 576 s on 16 vCPUs (Intel Xeon).", "r²SCAN+rVV10 relaxation of the stack in VASP, on 4×4 k-points (21 atoms): 652 s on 16 vCPUs (Intel Xeon).", "r²SCAN+rVV10 energy and dipole of the stack in VASP, on 4×4 k-points (21 atoms): 301 s on 16 vCPUs (Intel Xeon).", "r²SCAN+rVV10 energy and dipole of the stack's lower sheet in VASP, on 4×4 k-points (12 atoms): 259 s on 16 vCPUs (AMD EPYC).", "r²SCAN+rVV10 energy and dipole of the stack's upper sheet in VASP, on 4×4 k-points (9 atoms): 171 s on 16 vCPUs (AMD EPYC)."]}